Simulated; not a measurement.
{"formula": "Zn2(SeO4)(TeO3)", "space_group": "P2_1", "property": "infrared spectrum", "method": {"name": "r²SCAN, from the harmonic vibrations at Γ and the Born charges", "program": "dft", "known_error": "In our tests of r²SCAN on 200 measured infrared and Raman lines of 41 crystals, half of the frequencies were within 1.6% and nine in ten within 7%, soft ones worst, but no intensity was compared with a measurement."}, "notes": ["By symmetry, the optical modes are 32A + 31B, seen in both Raman and infrared spectra.", "Only a few kinds of bond are examined in naming a mode's motion, so it may also stretch others.", "The lines are at their harmonic, transverse frequencies. Stability away from Γ wasn't calculated. Intensities are areas, averaged over directions and for a mole of the formula as it's written. A relative one has the largest as 100. Brackets give the direction of the field that is absorbed. Only the main shares of the kinetic energy are given.", "The values leave out spin–orbit coupling.", "The remaining notes are on the crystal's structure and ground state.", "The gap in r²SCAN is typically 20 to 30% too narrow, by our tests."], "caution": "Some of these results are doubtful; see the notes after them.", "structure": {"cell": {"a": 5.189, "b": 8.184, "c": 7.206, "beta": 101.9}, "sites": [["Zn", "2a", 0.0084, 0, 0.2441], ["Zn", "2a", 0.4587, 0.1928, 0.0202], ["Te", "2a", 0.0083, 0.9157, 0.8284], ["Se", "2a", 0.4568, 0.2977, 0.5766], ["O", "2a", 0.1806, 0.7109, 0.8498], ["O", "2a", 0.2142, 0.3762, 1.0005], ["O", "2a", 0.2378, 0.8493, 0.4312], ["O", "2a", 0.2478, 1.0015, 0.0438], ["O", "2a", 0.2902, 0.4601, 0.616], ["O", "2a", 0.31, 0.2241, 0.3665], ["O", "2a", 0.4605, 0.1536, 0.7381]], "relaxed_in": "r²SCAN", "starting_structure": "a calculated one from the Open Quantum Materials Database"}, "values": {"infrared_active_lines": 63, "strongest_line_cm-1": 831, "its_intensity_km_per_mol": 548, "total_intensity_km_per_mol": 5684, "highest_polar_longitudinal_frequency_cm-1": 890, "lines": [{"frequency_cm-1": 51, "symmetry": "A (∥ b)", "relative_intensity": 4, "raman_active": true, "kinetic_energy": "Zn 34%, O 26%, Te 22%"}, {"frequency_cm-1": 71, "symmetry": "A (∥ b)", "relative_intensity": 0, "raman_active": true, "kinetic_energy": "O 30%, Se 29%, Zn 28%"}, {"frequency_cm-1": 80, "symmetry": "A (∥ b)", "relative_intensity": 0, "raman_active": true, "kinetic_energy": "Te 44%, Zn 28%, O 18%"}, {"frequency_cm-1": 85, "symmetry": "B (⊥ b)", "relative_intensity": 0, "raman_active": true, "kinetic_energy": "Zn 49%, Te 22%"}, {"frequency_cm-1": 91, "symmetry": "B (⊥ b)", "relative_intensity": 1, "raman_active": true, "kinetic_energy": "O 34%, Se 29%, Te 23%"}, {"frequency_cm-1": 98, "symmetry": "A (∥ b)", "relative_intensity": 6, "raman_active": true, "kinetic_energy": "Zn 49%, O 27%"}, {"frequency_cm-1": 105, "symmetry": "A (∥ b)", "relative_intensity": 2, "raman_active": true, "kinetic_energy": "Zn 35%, Te 26%, Se 21%"}, {"frequency_cm-1": 107, "symmetry": "B (⊥ b)", "relative_intensity": 2, "raman_active": true, "kinetic_energy": "Zn 47%, O 36%"}, {"frequency_cm-1": 109, "symmetry": "B (⊥ b)", "relative_intensity": 9, "raman_active": true, "kinetic_energy": "O 41%, Zn 24%, Se 20%"}, {"frequency_cm-1": 112, "symmetry": "A (∥ b)", "relative_intensity": 1, "raman_active": true, "kinetic_energy": "O 62%, Zn 25%"}, {"frequency_cm-1": 120, "symmetry": "B (⊥ b)", "relative_intensity": 5, "raman_active": true, "kinetic_energy": "O 48%, Zn 41%"}, {"frequency_cm-1": 124, "symmetry": "B (⊥ b)", "relative_intensity": 5, "raman_active": true, "kinetic_energy": "Zn 49%, O 25%, Te 24%"}, {"frequency_cm-1": 135, "symmetry": "A (∥ b)", "relative_intensity": 0, "raman_active": true, "kinetic_energy": "O 42%, Zn 36%"}, {"frequency_cm-1": 142, "symmetry": "B (⊥ b)", "relative_intensity": 10, "raman_active": true, "kinetic_energy": "O 72%, Zn 17%"}, {"frequency_cm-1": 157, "symmetry": "A (∥ b)", "relative_intensity": 4, "raman_active": true, "kinetic_energy": "O 66%, Zn 21%"}, {"frequency_cm-1": 160, "symmetry": "A (∥ b)", "relative_intensity": 2, "raman_active": true, "kinetic_energy": "Zn 59%, O 23%, Te 15%"}, {"frequency_cm-1": 163, "symmetry": "B (⊥ b)", "relative_intensity": 9, "raman_active": true, "kinetic_energy": "O 54%, Se 21%"}, {"frequency_cm-1": 169, "symmetry": "B (⊥ b)", "relative_intensity": 19, "raman_active": true, "kinetic_energy": "O 38%, Zn 34%"}, {"frequency_cm-1": 179, "symmetry": "A (∥ b)", "relative_intensity": 0, "raman_active": true, "kinetic_energy": "O 44%, Zn 34%, Te 21%"}, {"frequency_cm-1": 189, "symmetry": "A (∥ b)", "relative_intensity": 0, "raman_active": true, "kinetic_energy": "O 52%, Zn 29%, Te 18%"}, {"frequency_cm-1": 197, "symmetry": "B (⊥ b)", "relative_intensity": 11, "raman_active": true, "kinetic_energy": "Zn 50%, Te 28%, O 20%"}, {"frequency_cm-1": 198, "symmetry": "A (∥ b)", "relative_intensity": 0, "raman_active": true, "kinetic_energy": "O 51%, Zn 25%"}, {"frequency_cm-1": 200, "symmetry": "B (⊥ b)", "relative_intensity": 2, "raman_active": true, "kinetic_energy": "O 38%, Zn 37%, Te 25%"}, {"frequency_cm-1": 214, "symmetry": "A (∥ b)", "relative_intensity": 4, "raman_active": true, "kinetic_energy": "O 59%, Zn 31%"}, {"frequency_cm-1": 225, "symmetry": "B (⊥ b)", "relative_intensity": 5, "raman_active": true, "kinetic_energy": "Zn 43%, O 43%"}, {"frequency_cm-1": 241, "symmetry": "B (⊥ b)", "relative_intensity": 20, "raman_active": true, "kinetic_energy": "O 68%, Zn 28%"}, {"frequency_cm-1": 248, "symmetry": "A (∥ b)", "relative_intensity": 7, "raman_active": true, "kinetic_energy": "Zn 53%, O 38%"}, {"frequency_cm-1": 252, "symmetry": "A (∥ b)", "relative_intensity": 3, "raman_active": true, "kinetic_energy": "O 58%, Zn 33%"}, {"frequency_cm-1": 265, "symmetry": "B (⊥ b)", "relative_intensity": 5, "raman_active": true, "kinetic_energy": "O 59%, Zn 28%"}, {"frequency_cm-1": 283, "symmetry": "A (∥ b)", "relative_intensity": 5, "raman_active": true, "kinetic_energy": "O 67%, Te 17%"}, {"frequency_cm-1": 293, "symmetry": "B (⊥ b)", "relative_intensity": 16, "raman_active": true, "kinetic_energy": "O 74%, Zn 19%"}, {"frequency_cm-1": 298, "symmetry": "A (∥ b)", "relative_intensity": 0, "raman_active": true, "kinetic_energy": "O 85%"}, {"frequency_cm-1": 315, "symmetry": "B (⊥ b)", "relative_intensity": 5, "raman_active": true, "kinetic_energy": "O 97%", "motion": "bends SeO₄ groups"}, {"frequency_cm-1": 324, "symmetry": "B (⊥ b)", "relative_intensity": 19, "raman_active": true, "kinetic_energy": "O 77%"}, {"frequency_cm-1": 332, "symmetry": "A (∥ b)", "relative_intensity": 0, "raman_active": true, "kinetic_energy": "O 96%", "motion": "bends SeO₄ groups"}, {"frequency_cm-1": 372, "symmetry": "B (⊥ b)", "relative_intensity": 45, "raman_active": true, "kinetic_energy": "O 72%, Se 27%", "motion": "bends SeO₄ groups"}, {"frequency_cm-1": 373, "symmetry": "A (∥ b)", "relative_intensity": 0, "raman_active": true, "kinetic_energy": "O 76%, Se 21%", "motion": "bends SeO₄ groups"}, {"frequency_cm-1": 382, "symmetry": "B (⊥ b)", "relative_intensity": 26, "raman_active": true, "kinetic_energy": "O 92%", "motion": "bends SeO₄ groups"}, {"frequency_cm-1": 388, "symmetry": "A (∥ b)", "relative_intensity": 13, "raman_active": true, "kinetic_energy": "O 90%", "motion": "bends SeO₄ groups"}, {"frequency_cm-1": 411, "symmetry": "A (∥ b)", "relative_intensity": 38, "raman_active": true, "kinetic_energy": "O 78%, Se 16%", "motion": "bends SeO₄ groups"}, {"frequency_cm-1": 418, "symmetry": "A (∥ b)", "relative_intensity": 8, "raman_active": true, "kinetic_energy": "O 86%", "motion": "stretches Zn–O"}, {"frequency_cm-1": 422, "symmetry": "B (⊥ b)", "relative_intensity": 39, "raman_active": true, "kinetic_energy": "O 77%, Se 17%", "motion": "bends SeO₄ groups"}, {"frequency_cm-1": 443, "symmetry": "A (∥ b)", "relative_intensity": 12, "raman_active": true, "kinetic_energy": "O 83%", "motion": "bends SeO₄ groups"}, {"frequency_cm-1": 444, "symmetry": "B (⊥ b)", "relative_intensity": 2, "raman_active": true, "kinetic_energy": "O 89%", "motion": "stretches Zn–O"}, {"frequency_cm-1": 475, "symmetry": "B (⊥ b)", "relative_intensity": 0, "raman_active": true, "kinetic_energy": "O 84%", "motion": "bends SeO₄ groups"}, {"frequency_cm-1": 508, "symmetry": "B (⊥ b)", "relative_intensity": 13, "raman_active": true, "kinetic_energy": "O 91%", "motion": "stretches Zn–O"}, {"frequency_cm-1": 514, "symmetry": "A (∥ b)", "relative_intensity": 9, "raman_active": true, "kinetic_energy": "O 88%", "motion": "stretches Zn–O"}, {"frequency_cm-1": 532, "symmetry": "A (∥ b)", "relative_intensity": 16, "raman_active": true, "kinetic_energy": "O 93%", "motion": "stretches Zn–O"}, {"frequency_cm-1": 540, "symmetry": "B (⊥ b)", "relative_intensity": 74, "raman_active": true, "kinetic_energy": "O 90%", "motion": "stretches Zn–O"}, {"frequency_cm-1": 659, "symmetry": "A (∥ b)", "relative_intensity": 55, "raman_active": true, "kinetic_energy": "O 93%", "motion": "stretches Te–O"}, {"frequency_cm-1": 689, "symmetry": "B (⊥ b)", "relative_intensity": 94, "raman_active": true, "kinetic_energy": "O 93%", "motion": "stretches Te–O"}, {"frequency_cm-1": 697, "symmetry": "A (∥ b)", "relative_intensity": 39, "raman_active": true, "kinetic_energy": "O 92%", "motion": "stretches Te–O"}, {"frequency_cm-1": 706, "symmetry": "B (⊥ b)", "relative_intensity": 49, "raman_active": true, "kinetic_energy": "O 92%", "motion": "stretches Te–O"}, {"frequency_cm-1": 755, "symmetry": "B (⊥ b)", "relative_intensity": 59, "raman_active": true, "kinetic_energy": "O 92%", "motion": "stretches Te–O and Zn–O"}, {"frequency_cm-1": 765, "symmetry": "A (∥ b)", "relative_intensity": 3, "raman_active": true, "kinetic_energy": "O 93%", "motion": "stretches Te–O"}, {"frequency_cm-1": 801, "symmetry": "A (∥ b)", "relative_intensity": 3, "raman_active": true, "kinetic_energy": "O 83%, Se 16%", "motion": "stretches Se–O antisymmetrically"}, {"frequency_cm-1": 814, "symmetry": "B (⊥ b)", "relative_intensity": 19, "raman_active": true, "kinetic_energy": "O 91%", "motion": "stretches Se–O"}, {"frequency_cm-1": 822, "symmetry": "A (∥ b)", "relative_intensity": 0, "raman_active": true, "kinetic_energy": "O 87%", "motion": "stretches Se–O"}, {"frequency_cm-1": 831, "symmetry": "B (⊥ b)", "relative_intensity": 100, "raman_active": true, "kinetic_energy": "O 79%, Se 20%", "motion": "stretches Se–O antisymmetrically"}, {"frequency_cm-1": 835, "symmetry": "A (∥ b)", "relative_intensity": 18, "raman_active": true, "kinetic_energy": "O 86%", "motion": "stretches Se–O"}, {"frequency_cm-1": 841, "symmetry": "B (⊥ b)", "relative_intensity": 64, "raman_active": true, "kinetic_energy": "O 85%", "motion": "stretches Se–O"}, {"frequency_cm-1": 865, "symmetry": "A (∥ b)", "relative_intensity": 48, "raman_active": true, "kinetic_energy": "O 85%, Se 15%", "motion": "stretches Se–O antisymmetrically"}, {"frequency_cm-1": 884, "symmetry": "B (⊥ b)", "relative_intensity": 4, "raman_active": true, "kinetic_energy": "O 82%, Se 17%", "motion": "stretches Se–O antisymmetrically"}]}, "ground_state": {"method": "r²SCAN", "program": "dft", "energy_above_hull_meV_per_atom": 38, "magnetic_order": "none"}, "notes_on_the_results": {"notes": ["The second strongest line, at 689 cm⁻¹, is 94% as strong as the strongest, so a small error could make them change places.", "The Born charges, as means over directions and each element's atoms, are 2.38 for Zn, 3.39 for Te, 3.72 for Se and −1.70 for O. A line's dipole needn't follow from the mean Born charges, since their principal values run from 2.43 to 4.50 for Te and from −3.24 to −0.93 for O."]}, "run_times": {"this_property": ["r²SCAN DFPT Γ-point phonons, permittivity and Born charges with their ground state (22 atoms, 36 k-points, further k-points of its own for the field's response): 1.8 min on 16 vCPUs (Intel Xeon)."]}}